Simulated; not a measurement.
{"formula": "SrBi(CO3)2", "space_group": "C2/c", "property": "vacancy", "of": {"defect": "O vacancy", "charge": 0}, "method": {"name": "r²SCAN supercell, relaxed in a fixed cell", "program": "dft", "known_error": "In 25 pure metals the vacancy's energy was 0.3 eV from the measured one on average and up to 1.1 eV off, and O's in twelve oxides 0.8 eV and up to 1.9; no alloy or metallic compound was checked, and of magnetic compounds only two oxides, whose O vacancies were 0.3 and 0.9 eV too high."}, "notes": ["An element's sites are numbered in the order in which the structure lists them.", "The values leave out spin–orbit coupling."], "caution": "The crystal's structure or ground state is in some doubt; see the notes after the results.", "values": {"formation_energy_with_its_atom_put_in_its_element_eV": null, "element_as": null, "change_of_net_moment_muB": null}, "structure": {"cell": {"a": 9.516, "b": 8.844, "c": 6.722, "beta": 107.8}, "sites": [["Sr", "4e", 0, 0.0764, 0.25], ["Bi", "4e", 0, 0.5336, 0.25], ["C", "8f", 0.2247, 0.1264, 0.6613], ["O", "8f", 0.1028, 0.1926, 0.6406], ["O", "8f", 0.1477, 0.3138, 0.2567], ["O", "8f", 0.221, -0.0127, 0.5952]], "relaxed_in": "r²SCAN", "starting_structure": "a calculated one from the Alexandria database"}, "ground_state": {"method": "r²SCAN", "program": "dft", "energy_above_hull_meV_per_atom": 87, "magnetic_order": "none"}, "notes_on_the_results": {"notes": ["Its energy isn't settled. The crystal itself has a lower form, into which the defect lets it relax. With the atom put back, the supercell of 80 atoms relaxes to 5 meV per atom under the crystal, or 0.41 eV in all. There Bi has moved furthest, by 0.18 Å, and to within 0.1 Å the space group is P2_1/c. In a metal, so small a gain may come from the sampling of k-points. In a supercell of 80 atoms that repeats every 9.8 Å, the calculation gave 3.71 eV for the vacancy on O2, against O₂ molecules. The vacancy is set against the supercell relaxed without it, which lies 0.41 eV under the undistorted crystal. A lone vacancy's energy in this crystal may be very different, so nothing here counts as a value. A learned potential (PET-OMat) gave DFT its first guess.", "The remaining notes are on the crystal's structure and ground state.", "The ground state's bands, in r²SCAN, touch or overlap only slightly, and that functional can close a real gap."]}, "run_times": {"this_property": ["The learned potential PET-OMat, relaxations of a supercell with a vacancy (79 atoms, 3 defect positions): 2.7 min on 16 vCPUs (AMD EPYC).", "r²SCAN relaxation in a fixed cell, 7 runs (18 k-points): from 62 s (80 atoms, 8 steps) to 2.0 min (79 atoms, 15 steps) on 16 vCPUs, summing to 11 min.", "r²SCAN single point, 9 runs: from 30 s (20 atoms, 600 k-points) to 5.2 min (80 atoms, 150 k-points) on 16 vCPUs, summing to 24 min.", "r²SCAN single point (20 atoms, 72 k-points): 11 s on 4 vCPUs (Intel Xeon).", "Together these used 10 vCPU-hours.", "Its runs, timed or not, include those on the perfect crystal, but not any shared ones behind its element's energy."]}}